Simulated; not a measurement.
{"material": "amorphous La₂O₃", "defect": "interstitial Cl", "method": "These results are calculated by density functional theory, in the hybrid HSE06 unless a key names another functional. The film is modelled by 6 periodic cells, with no surface, which were chosen from 9 for a low energy and a wide gap. First the learned potential PET-MAD-S 1.6 quenched them from the melt at about 400 K/ps, with springs to keep hot anions from pairing. r²SCAN then aged each by keeping whichever of over 100 local disturbances lowered it, and r²SCAN+rVV10 relaxed it to zero stress. Plain r²SCAN then relaxed its atoms once more. Each site is a random hollow of a cell. The film only relaxes about the defect, and isn't melted or annealed with it, so an impurity that was there during growth may be bonded otherwise. The search can move the defect by a bond or more, and to another place at each charge. Our plane-wave PAW DFT code relaxed each charge at fixed volume and spin, first in r²SCAN (500 eV) from distorted starts and from the neighbouring charges' structures, and then in HSE06 (450 eV) from the best of those, at Γ. Spin–orbit coupling and zero-point motion are left out. Charged cells have Kumagai and Oba's correction, and vertical levels that of Gake et al., both in our own code, with the film's dielectric constants from perturbation theory in r²SCAN, at Γ in one to three of its cells.", "known_error": "In our tests, mostly on vacancies, H and main-group guests in oxides and nitrides, a site's thermodynamic level in HSE06 moved by 0.05 eV in VASP at the same structures (root mean square), by 0.2 in a cell four times as large, and by 0.2 with 60% more starts, which moved a mean of six sites by 0.1. Most hardly moved, and a few by 1 eV or more. Those starts moved HSE06's vertical levels by 0.4 eV, and formation energies in both HSE06 and r²SCAN by 0.2, apart from two sites in Si₃N₄. Where we compared them, HSE06's gaps of such cells lay from about 1.5 eV under measured ones (SiO₂ and AlN) to about 1 over (Nb₂O₅), so whether a level near an edge is in a real film's gap isn't settled.", "check_against_measurements": "In HSE06, eleven vertical levels in amorphous oxides were 0.9 eV from measured absorption, photoemission and detrapping energies (root mean square), which misses our bar of 0.6, though an absorption also has the attraction that these leave out. The error in a change was 1.2 eV, against 2.1 for predicting none. HSE06's thermodynamic levels in two silicate glasses failed against redox potentials in melts: under 80% of pairs were in order, and changes were worse than predicting none. A melt compensates each charge and these cells don't, and the errors follow the defect's charge, by about 1 eV for each unit.", "definitions": "A level is the Fermi level at which two relaxed charges are equal in energy, whatever barrier lies between them. A vertical level keeps the atoms of its first charge, and has no attraction between electron and hole. Each method's edges are its own highest filled and lowest empty levels of the same cell with nothing added. They can be tail states, and they and the film's own traps can lie on the miscoordinated atoms that a fast quench leaves. U is the level at which a charge gains an electron less that at which it loses one. It is given only at sites where every carrier is on or beside the defect, so its mean needn't be the difference of the mean levels. A carrier counts as spread if under about half of it lies in a sphere of 15 atoms' volume. So small a cell can't hold a shallow, hydrogen-like state. A state with no unpaired electron is spin-restricted. Each method has its own state of each charge, which is the lowest that it found, except that one with a spread carrier has to be 0.7 eV lower to count, and one with a carrier trapped elsewhere 0.5 eV. Charges that weren't tried can be lower, as the film itself can trap further carriers. A bond is any contact within 0.45 Å of the covalent radii's sum that no third atom bridges at over 80°. Formation energies have the Fermi level at the method's own valence edge, and exchange atoms with Cl₂ molecules. They leave out what the glass itself gained, where undoing the defect shows a gain. An atom's spin or share is that in its Voronoi cell.", "charges_tried": ["+1", "0", "−1"], "site": "4 of 6", "place_angstrom": [4.82, 2.47, 6.55], "the_host_cells_atoms_by_number_of_bonds_in_r2scan": {"La": {"5": 1, "6": 29, "7": 12}, "O": {"3": 2, "4": 48, "5": 13}}, "structure_before_relaxing_made_from_the_r2scan_host": {"lattice_angstrom": [[11.757, 0.444, 0.135], [0.454, 12.668, -0.64], [0.139, -0.635, 12.331]], "positions_angstrom": {"La1": [8.71, 5.43, 1.19], "La2": [9.55, 11.95, 7.87], "La3": [7.86, 2.36, 2.75], "La4": [1.95, 3.36, 6.98], "La5": [11.93, 8.4, 2.04], "La6": [4.25, 1.99, 0.21], "La7": [7.84, 1.66, 11.31], "La8": [10.74, 0.7, 5.07], "La9": [5.92, 7.7, 11.26], "La10": [7.96, 8.59, 8.49], "La11": [1.58, 0.22, 9.69], "La12": [5.89, 8.88, 5.01], "La13": [4.77, 3.44, 4.09], "La14": [8.48, 4.96, 9.33], "La15": [11.64, 6.86, 7.69], "La16": [9.58, 9.23, 5.08], "La17": [0.75, 4.05, 10.49], "La18": [1.77, 1.39, 3.23], "La19": [6.97, 2.6, 7.31], "La20": [8.02, 5.66, 5.15], "La21": [7.64, 12.29, 4.85], "La22": [10.27, 7.35, 11.23], "La23": [2.16, 4.77, 1.53], "La24": [5.25, -0.96, 9.1], "La25": [11.74, 10.65, 10.45], "La26": [5.3, 6.48, 2.18], "La27": [1.14, 10.42, 6.13], "La28": [3.4, 10.69, 11.77], "La29": [4.45, 4.34, 10.56], "La30": [5.99, 12.09, 1.92], "La31": [3.02, 10.23, 2.89], "La32": [3.41, 8.79, 8.27], "La33": [8.03, 10.83, 11.3], "La34": [2.44, 7.03, 4.78], "La35": [10.4, 11.67, 1.53], "La36": [8.1, 8.89, 1.88], "La37": [10.56, 2.59, 7.92], "La38": [-0.41, 4.47, 4.18], "La39": [3.42, 0.09, 6.18], "La40": [2.16, 7.85, -0.99], "La41": [11.33, 1.46, 12.9], "La42": [5.42, 6.02, 7.64], "O43": [1.22, 5.28, 5.9], "O44": [2.26, 9.37, 10.19], "O45": [12.27, 3.6, 2.28], "O46": [11.42, 0.79, 2.72], "O47": [8.13, 8.54, 11.21], "O48": [9.83, 7.42, 1.35], "O49": [8.14, 11.16, 1.25], "O50": [3.04, 2.19, 5.17], "O51": [7.15, 7.37, 3.6], "O52": [9.23, 4.46, 3.45], "O53": [9.61, 6.99, 8.87], "O54": [2.68, 3.68, -0.59], "O55": [0.21, 11.49, 8.22], "O56": [11.57, 2.82, 5.55], "O57": [4.14, 5.89, 12.44], "O58": [7.67, 10.12, 3.98], "O59": [8.8, 4.18, 7.06], "O60": [11.78, 2.26, 10.63], "O61": [3.45, 11.12, 7.32], "O62": [9.78, 4.99, 11.3], "O63": [6.14, 4.03, 8.84], "O64": [3.19, -0.22, 2.12], "O65": [0.87, 6.11, 3.08], "O66": [4.05, 6.95, 9.64], "O67": [11.14, 9.86, 0.01], "O68": [1.39, 9.01, 4.0], "O69": [4.2, 7.62, 6.37], "O70": [7.09, 7.39, 6.56], "O71": [13.69, 14.31, 7.12], "O72": [5.5, 10.52, 0.1], "O73": [5.76, 9.51, 9.17], "O74": [6.49, 4.34, 2.66], "O75": [6.12, 1.35, 4.09], "O76": [7.22, -0.28, 10.12], "O77": [0.99, 5.61, 12.44], "O78": [6.4, 1.03, 0.96], "O79": [5.87, 2.76, 11.55], "O80": [8.88, 1.02, 6.71], "O81": [3.78, -0.25, 10.81], "O82": [12.29, 7.08, 9.96], "O83": [5.61, 0.5, 7.2], "O84": [6.84, 6.63, 9.42], "O85": [1.34, 8.31, 6.98], "O86": [6.98, 7.05, 0.62], "O87": [3.42, 2.74, 2.22], "O88": [8.81, 0.43, 3.86], "O89": [9.71, -0.54, 12.38], "O90": [10.12, 6.95, 5.48], "O91": [10.69, 11.2, 5.74], "O92": [6.01, 4.39, 5.95], "O93": [0.95, -0.69, 11.87], "O94": [3.63, 5.39, 3.43], "O95": [8.66, 2.35, 9.26], "O96": [4.29, 8.31, 3.43], "O97": [7.96, 10.53, 6.83], "O98": [9.0, 3.03, 0.78], "O99": [5.02, 11.23, 4.12], "O100": [2.27, 9.46, 0.83], "O101": [10.22, 9.7, 2.94], "O102": [9.67, 10.15, 9.38], "O103": [11.62, 4.51, 8.41], "O104": [2.73, 4.11, 9.02], "O105": [1.92, 11.98, 4.32], "Cl106": [4.82, 2.47, 6.55]}}, "gap_in_hse06_ev": 4.81, "gap_in_r2scan_ev": 3.78, "levels": [{"charges": "+1/0", "above_valence_edge_in_hse06_ev": 1.82, "below_conduction_edge_in_hse06_ev": 2.99, "above_valence_edge_in_r2scan_ev": 0.94, "notes_on_hse06": ["Here a carrier lies mainly on the film's atoms beyond the defect's first neighbours at charge +1, in a trap that the film has anyway or that the defect made."]}, {"charges": "0/−1", "above_valence_edge_in_hse06_ev": 1.0, "below_conduction_edge_in_hse06_ev": 3.81, "above_valence_edge_in_r2scan_ev": 0.28, "notes_on_hse06": ["Here the spin changes on the atoms beside the Cl, and hardly on the Cl itself."]}, {"charges": "+1/−1", "above_valence_edge_in_hse06_ev": 1.41, "below_conduction_edge_in_hse06_ev": 3.4, "above_valence_edge_in_r2scan_ev": 0.61, "notes_on_hse06": ["Here a carrier lies mainly on the film's atoms beyond the defect's first neighbours at charge +1, in a trap that the film has anyway or that the defect made."]}], "vertical_levels": [{"from_charge": "0", "to_charge": "−1", "above_valence_edge_in_hse06_ev": 2.78, "below_conduction_edge_in_hse06_ev": 2.03}], "gained_by_the_glass_itself_in_hse06_ev": 0.05, "gained_by_the_glass_itself_in_r2scan_ev": 0.09, "states_in_hse06": [{"charge": "+1", "unpaired_electrons": 0, "carriers": "some trapped elsewhere in the film", "lowest_of_the_charges_tried_at_fermi_levels": "below 1.41 eV", "formation_energy_in_hse06_ev": -2.84, "formation_energy_in_r2scan_ev": -2.21, "correction_included_in_hse06_ev": 0.24, "bonds_of_the_added_Cl": "La at 2.96, La at 3.08, La at 3.21, La at 3.22, La at 3.29, La at 3.54 Å", "new_bonds_between_anions": ["O66–O104 at 1.47 Å"], "trapped_pairs": [{"what": "two holes, in a new bond", "mainly_on": [{"atom": "O66", "from_the_added_atom_angstrom": 4.6, "bonds": "O at 1.47, La at 2.50, La at 2.56, La at 2.60, La at 2.73 Å"}, {"atom": "O104", "from_the_added_atom_angstrom": 3.7, "bonds": "O at 1.47, La at 2.52, La at 2.98 Å"}]}], "other_minima": [{"uncorrected_energy_over_this_in_hse06_ev": 1.31, "unpaired_electrons": 2}], "unpaired_electrons_tried_in_either_method": [0, 2], "starts": {"HSE06": 3, "r²SCAN": 19}, "largest_force_ev_per_angstrom": 0.014, "relaxed_positions_of_atoms_that_moved_over_0.15_angstrom": {"La2": [9.65, 11.83, 7.91], "La3": [8.0, 2.47, 2.93], "La4": [1.59, 3.12, 6.69], "La6": [4.07, 1.98, 0.14], "La7": [7.68, 1.6, 11.48], "La8": [10.87, 0.9, 5.38], "La9": [5.92, 7.73, 11.47], "La11": [1.39, 0.1, 9.54], "La14": [8.23, 5.08, 9.45], "La16": [9.72, 9.22, 5.19], "La17": [0.51, 3.98, 10.72], "La20": [8.1, 5.67, 5.29], "La21": [7.82, 12.26, 4.8], "La22": [10.13, 7.42, 11.27], "La24": [5.21, -0.81, 9.18], "La25": [11.8, 10.37, 10.46], "La32": [3.42, 8.93, 8.11], "La33": [8.22, 10.87, 11.37], "La35": [10.39, 11.74, 1.7], "La36": [8.19, 8.92, 2.01], "La37": [10.33, 2.71, 8.39], "La38": [-0.38, 4.64, 4.05], "La39": [3.64, 0.0, 6.02], "La41": [11.25, 1.33, 12.88], "La42": [5.38, 5.98, 7.47], "O44": [2.48, 9.26, 10.17], "O45": [12.25, 3.7, 2.05], "O49": [8.08, 11.23, 1.4], "O54": [2.54, 3.81, -0.71], "O55": [0.28, 11.16, 8.27], "O56": [11.91, 2.99, 5.09], "O57": [4.25, 5.97, 12.32], "O58": [7.79, 10.02, 4.13], "O59": [8.7, 4.25, 7.28], "O60": [11.6, 2.2, 10.55], "O61": [3.34, 11.21, 7.2], "O63": [6.0, 4.13, 8.8], "O66": [3.67, 6.5, 9.31], "O67": [10.8, 9.94, 0.13], "O71": [12.63, 14.21, 6.92], "O72": [5.29, 10.39, 0.23], "O73": [5.61, 9.61, 8.86], "O78": [6.16, 0.89, 0.71], "O80": [8.98, 1.15, 6.95], "O81": [3.63, -0.31, 10.82], "O82": [12.05, 7.8, 10.03], "O83": [5.84, 0.27, 7.1], "O84": [6.55, 6.72, 9.46], "O88": [8.98, 0.6, 4.06], "O89": [9.67, -0.48, 12.53], "O93": [0.86, -0.77, 11.69], "O95": [8.32, 2.54, 9.49], "O97": [8.33, 10.32, 6.86], "O99": [5.08, 11.15, 4.0], "O100": [2.06, 9.41, 0.79], "O103": [11.85, 4.56, 8.57], "O104": [2.62, 5.47, 9.24], "Cl106": [3.61, 2.0, 8.55]}}, {"charge": "0", "unpaired_electrons": 1, "carriers": "on or beside the defect", "formation_energy_in_hse06_ev": -1.02, "formation_energy_in_r2scan_ev": -1.27, "bonds_of_the_added_Cl": "La at 3.02, La at 3.05, La at 3.15, La at 3.17, La at 3.27, La at 3.44 Å", "atoms_with_most_spin": [{"atom": "O104", "spin": 0.9, "from_the_added_atom_angstrom": 2.8, "bonds": "La at 2.55, La at 2.61, La at 2.65 Å"}], "unpaired_electrons_tried_in_either_method": [1], "starts": {"HSE06": 1, "r²SCAN": 25}, "largest_force_ev_per_angstrom": 0.034, "relaxed_positions_of_atoms_that_moved_over_0.15_angstrom": {"La3": [8.02, 2.48, 2.91], "La4": [1.7, 3.16, 6.72], "La6": [4.07, 2.02, 0.09], "La7": [7.67, 1.61, 11.44], "La8": [10.93, 0.85, 5.32], "La11": [1.46, 0.18, 9.54], "La14": [8.35, 5.04, 9.39], "La17": [0.49, 4.11, 10.65], "La21": [7.82, 12.25, 4.75], "La30": [5.92, 12.16, 1.81], "La37": [10.41, 2.61, 8.33], "La38": [-0.38, 4.6, 4.05], "La39": [3.62, -0.01, 6.05], "O45": [12.27, 3.67, 2.03], "O54": [2.56, 3.86, -0.78], "O55": [0.24, 11.29, 8.27], "O56": [11.93, 2.94, 5.07], "O58": [7.77, 10.02, 4.08], "O59": [8.75, 4.2, 7.21], "O60": [11.63, 2.25, 10.52], "O71": [12.81, 14.21, 6.92], "O72": [5.37, 10.43, 0.11], "O73": [5.69, 9.59, 9.01], "O78": [6.15, 0.9, 0.67], "O80": [9.01, 1.09, 6.89], "O83": [5.87, 0.23, 7.07], "O88": [9.02, 0.57, 4.0], "O93": [0.91, -0.64, 11.74], "O95": [8.4, 2.47, 9.46], "O97": [8.32, 10.29, 6.8], "O99": [5.09, 11.17, 3.99], "O103": [11.77, 4.48, 8.46], "O104": [3.19, 4.59, 8.33], "Cl106": [3.76, 1.9, 8.54]}}, {"charge": "−1", "unpaired_electrons": 0, "lowest_of_the_charges_tried_at_fermi_levels": "above 1.41 eV", "formation_energy_in_hse06_ev": -0.02, "formation_energy_in_r2scan_ev": -0.99, "correction_included_in_hse06_ev": -0.09, "bonds_of_the_added_Cl": "La at 3.00, La at 3.04, La at 3.24, La at 3.26, La at 3.31 Å", "other_minima": [{"uncorrected_energy_over_this_in_hse06_ev": 0.22, "unpaired_electrons": 0}], "unpaired_electrons_tried_in_either_method": [0], "starts": {"HSE06": 2, "r²SCAN": 14}, "largest_force_ev_per_angstrom": 0.023, "relaxed_positions_of_atoms_that_moved_over_0.15_angstrom": {"La2": [9.64, 11.82, 7.88], "La3": [7.87, 2.5, 2.93], "La4": [1.78, 3.27, 6.57], "La6": [4.19, 2.09, 0.11], "La7": [7.76, 1.6, 11.44], "La8": [10.97, 0.84, 5.38], "La11": [1.44, 0.16, 9.5], "La13": [4.7, 3.53, 4.23], "La14": [8.26, 5.04, 9.43], "La16": [9.74, 9.26, 5.13], "La17": [0.48, 4.11, 10.71], "La20": [8.17, 5.69, 5.31], "La21": [7.82, 12.27, 4.76], "La27": [1.24, 10.29, 6.1], "La29": [4.57, 4.46, 10.52], "La34": [2.49, 6.78, 4.86], "La35": [10.38, 11.76, 1.66], "La37": [10.48, 2.7, 8.35], "La38": [-0.4, 4.52, 3.93], "La39": [3.62, -0.03, 6.05], "La42": [5.24, 5.82, 7.32], "O43": [0.88, 5.22, 5.78], "O45": [12.26, 3.67, 1.99], "O46": [11.52, 0.77, 2.58], "O50": [3.1, 1.95, 5.04], "O54": [2.64, 3.97, -0.82], "O55": [0.25, 11.24, 8.3], "O56": [11.99, 2.92, 4.99], "O57": [4.29, 6.0, 12.32], "O58": [7.79, 10.07, 4.06], "O59": [8.93, 4.28, 7.3], "O60": [11.64, 2.25, 10.54], "O66": [3.76, 6.63, 9.4], "O69": [4.21, 7.78, 6.29], "O71": [12.74, 14.18, 6.89], "O73": [5.67, 9.58, 9.06], "O78": [6.22, 1.0, 0.77], "O80": [9.06, 1.11, 6.93], "O82": [12.18, 7.0, 10.07], "O83": [5.87, 0.25, 7.11], "O84": [6.65, 6.65, 9.5], "O85": [1.33, 8.16, 7.02], "O88": [9.03, 0.59, 4.03], "O91": [10.83, 11.25, 5.74], "O92": [6.43, 4.14, 5.8], "O93": [0.92, -0.67, 11.7], "O94": [3.66, 5.39, 3.27], "O95": [8.43, 2.5, 9.46], "O96": [4.41, 8.27, 3.34], "O97": [8.31, 10.28, 6.83], "O99": [5.08, 11.14, 4.01], "O103": [12.04, 4.51, 8.53], "O104": [3.61, 4.74, 6.1], "O105": [2.02, 11.87, 4.36], "Cl106": [3.66, 2.02, 8.56]}}]}